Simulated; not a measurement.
{"formula": "BaTe", "space_group": "P6_3/mmc", "property": "point defect", "of": {"defect": "interstitial Te"}, "method": {"name": "DD-RSH-CAM supercell at one k-point, with the atoms held where r²SCAN+rVV10 left them after a search in PBEsol, and corrected for its size", "program": "VASP 6.6.1, with our DFT code for the band gap and the permittivities, and pydefect 0.10.1 for the correction"}, "notes": ["Charges from +2 to −2 were calculated, in a supercell of 48 atoms whose images lie 9.6 Å apart. There, at one mean-value k-point, away from Γ, VASP relaxed 16 defect structures with PBEsol, and then, with r²SCAN+rVV10, the best at each charge that the defect held. A relaxation stops, often at its first step in the second functional, once it is predicted to gain under 4 meV more in the first or 8 meV in the second, and that gain is counted. One that runs out of steps may have up to 50 meV left. The size correction (after Kumagai and Oba) uses a static permittivity of 9.3 to 13.2 by axis.", "VASP then ran DD-RSH-CAM on four of the defect's structures and on the perfect cell, with the atoms held. Those are the states that were stable in r²SCAN or might become so, and the hybrid hasn't tested any other charge. The valence-band top is the perfect cell's highest level, moved by r²SCAN's step from its k-point to the true top, and the gap of 2.4 eV is DD-RSH-CAM's by our DFT code. These values leave out spin–orbit coupling, which narrows the ground state's gap by 0.09 eV. DD-RSH-CAM's share of exact exchange falls from 100% at short range to 18% at long range, which is the inverse of the crystal's electronic permittivity, and is half way between at 0.4 Å.", "The exact exchange is cut off at 7.9 Å, the radius of a sphere of the supercell's volume, but the nearest images lie only 9.6 Å apart. A bond's or an ion's electrons spread over an Å or two, so they partly exchange with their own copies, which lowers the valence band, and can put a level in DD-RSH-CAM too high in the gap by perhaps 0.2 eV.", "The remaining notes are on the crystal's structure and ground state.", "The gap in r²SCAN+rVV10 is typically 20 to 30% too narrow, by our tests."], "caution": "Some of these results are doubtful; see the notes after them.", "values": {"stable_charges": null, "transition_levels": null}, "structure": {"cell": {"a": 4.803, "c": 8.586}, "sites": [["Ba", "2c", "1/3", "2/3", 0.25], ["Te", "2a", 0, 0, 0]], "relaxed_in": "r²SCAN+rVV10", "starting_structure": "a calculated one from the Alexandria database"}, "ground_state": {"method": "r²SCAN+rVV10", "program": "our DFT code", "energy_above_hull_meV_per_atom": 79, "magnetic_order": "none"}, "notes_on_the_results": {"notes": ["Its levels in DD-RSH-CAM aren't settled, since the exact exchange reaches too far for a supercell of this shape.", "Counting from the valence-band top, the study from r²SCAN+rVV10's energies, in HSE06's gap of 2.0 eV, has no level in the gap.", "These further numbers aren't settled. By DD-RSH-CAM's own states, at +2, +1, 0 and −2, (+2/+1) lies 0.19 eV above the valence-band top, and (+1/0) lies 0.27 eV above the valence-band top.", "The remaining notes are on the crystal's structure and ground state.", "The crystal lies 79 meV per atom above another structure of this formula, a measured one (COD 9008602) in space group Fm-3m."], "on_the_method": {"known_error": "This sort of defect wasn't checked systematically, but donors' levels deeper than 0.1 eV were 0.4 eV from measured ones on average, and anion vacancies' 0.2 eV."}}, "run_times": {"this_property": ["Our DFT code, r²SCAN DFPT permittivity and Born charges with their ground state (4 atoms, 144 k-points, 405-point k-mesh for the density and further k-points of its own for the field's response): 76 s on 4 vCPUs (Intel Xeon).", "Our DFT code, RPA@r²SCAN dielectric matrix at one q-point with its ground state (4 atoms, 4 k-points, 716 empty bands, 150 eV screening cutoff): 8 s on 16 vCPUs (Intel Xeon).", "Our DFT code, DD-RSH-CAM single point (4 atoms, 75 k-points): 21 s on 16 vCPUs (Intel Xeon).", "Our DFT code, DD-RSH-CAM's screened stand-in single point with band energies (4 atoms, 75 k-points, bands at 1 k-point): 12 s on 16 vCPUs (AMD EPYC).", "Our DFT code, r²SCAN single point, 2 runs (4 atoms): 4 s (75 k-points) and 5 s (320 k-points) on 4 vCPUs (AMD EPYC).", "Our DFT code, r²SCAN single point with band energies, 3 runs (4 atoms): from 5 s (75 k-points, bands at 19 k-points) to 7 s (144 k-points, bands at 4 k-points) on 4 vCPUs, summing to 19 s.", "Our DFT code, HSE06 single point with band energies (4 atoms, 75 k-points, bands at 1 k-point): 20 s on 16 vCPUs (Intel Xeon).", "Our DFT code, r²SCAN DFPT Γ-point phonons, permittivity and Born charges with their ground state (4 atoms, 144 k-points, 405-point k-mesh for the density and further k-points of its own for the field's response): 99 s on 4 vCPUs (Intel Xeon).", "pydefect, finite-size charge corrections, 17 runs: 2 to 5 s each on 4 vCPUs, summing to 50 s.", "Its runs, timed or not, include those on the perfect crystal, and the semilocal search for the defect's structures."]}}